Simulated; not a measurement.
{"formula": "MgSeF6", "space_group": "P2_1/c", "property": "band gap", "method": {"name": "HSE06, without phonons or spin–orbit coupling, but for the values that name the coupling", "program": "dft"}, "notes": ["HSE06's band edges were sought on its k-mesh, at points where the ground state's bands lie at or near their edges, and where its own levels pointed to a narrower gap. So a place that symmetry doesn't fix is usually taken from those bands, and is only rough.", "Coordinates of k are in the reciprocal axes of the conventional cell."], "values": {"band_gap_eV": 5.97, "gap_type": "indirect", "valence_top_at": "near k = (0, 0.3, 0)", "conduction_bottom_at": "zone-boundary point k = (0.5, 0, 0)", "least_direct_gap_eV": 6.03, "least_direct_gap_at": "zone-boundary point k = (0, 0.5, 0.5)", "band_gap_with_spin_orbit_eV": 5.87}, "structure": {"cell": {"a": 5.186, "b": 5.427, "c": 9.134, "beta": 124.51}, "sites": [["Mg", "2a", 0, 0, 0], ["Se", "2d", 0.5, 0, 0.5], ["F", "4e", 0.1425, 0.1945, 0.4463], ["F", "4e", 0.2575, 0.7012, 0.4465], ["F", "4e", 0.3622, 0.0225, 0.2536]], "relaxed_in": "r²SCAN", "starting_structure": "a calculated one from the Alexandria database"}, "ground_state": {"method": "r²SCAN", "program": "dft", "energy_above_hull_meV_per_atom": 129, "band_gap_eV": 4.97, "magnetic_order": "none"}, "notes_on_the_results": {"notes": ["The gap with spin–orbit coupling is HSE06's, less the 0.10 eV that the coupling takes from the gap in r²SCAN on this structure."], "on_the_method": {"known_error": "In our tests on ten ionic halides to which it gave 4 to 6 eV, HSE06 was 1.1 to 2.6 eV narrower than the measured band gap."}}, "run_times": {"this_property": ["HSE06 single point with band energies (16 atoms, 24 k-points, bands at 6 k-points): 11 s on 16 vCPUs (AMD EPYC).", "r²SCAN+SOC single point with band energies (16 atoms, 48 k-points, with a search for the band edges over many further k-points): 9 s on 16 vCPUs (AMD EPYC).", "Together these used 5.3 vCPU-minutes.", "Of these, the runs added for a study of the band edges with spin–orbit coupling (methods run: r²SCAN+SOC) used 2.4 vCPU-minutes.", "A calculation may also rest on runs that weren't added for it."]}}